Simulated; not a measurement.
{"formula": "CaSn(H2PO2)6", "space_group": "R-3", "property": "dielectric response", "method": {"name": "r²SCAN perturbation theory for the field, and r²SCAN+rVV10 finite displacements for the vibrations, at 0 K", "program": "dft"}, "notes": ["Any group that turns in the real crystal, and would add to the static permittivity, is held here in one orientation.", "The indices and the reflectance, at normal incidence, hold well below the gap and above the vibrations, and the polarisability is by Clausius and Mossotti's relation. A single permittivity is a mean over directions, and the single index and the reflectance follow from the mean electronic permittivity. The principal indices are listed lowest first, and the birefringence is their spread.", "Tensors have x along a and y in the plane of a and b, and a Born tensor is that of the atom at its site's listed position, with a row for each direction of the field. An element's sites are numbered in the structure's order.", "The listed frequencies are harmonic, at Γ and transverse, with each degenerate set given once. Stability away from Γ wasn't calculated.", "The values leave out spin–orbit coupling.", "The remaining notes are on the crystal's structure and ground state.", "The gap in r²SCAN+rVV10 is typically 20 to 30% too narrow, by our tests."], "structure": {"cell": {"a": 11.644, "c": 9.729}, "sites": [["Ca", "3a", 0, 0, 0], ["Sn", "3b", 0, 0, 0.5], ["H", "18f", 0.0071, 0.3636, 0.9445], ["H", "18f", 0.0375, 0.5123, 0.3157], ["P", "18f", 0.0332, 0.8121, 0.7174], ["O", "18f", 0.0496, 0.8691, 0.8585], ["O", "18f", 0.0581, 0.1654, 0.3819]], "relaxed_in": "r²SCAN+rVV10", "starting_structure": "a measured one from the Crystallography Open Database"}, "values": {"static_permittivity": 4.73, "electronic_permittivity": 2.57, "ionic_permittivity": 2.16, "refractive_index": 1.6, "principal_refractive_indices": [1.591, 1.591, 1.624], "birefringence": 0.033, "reflectance_below_the_gap": 0.054, "electronic_polarisability_Å3_per_formula_unit": 31.2, "static_permittivity_tensor": [[4.56, 0, 0], [0, 4.56, 0], [0, 0, 5.06]], "electronic_permittivity_tensor": [[2.53, 0, 0], [0, 2.53, 0], [0, 0, 2.64]], "born_charges_e": [{"site": "Ca", "mean": 2.6, "tensor": [[2.36, 0.05, 0], [-0.05, 2.36, 0], [0, 0, 3.1]]}, {"site": "Sn", "mean": 4.01, "tensor": [[3.76, -0.63, 0], [0.63, 3.76, 0], [0, 0, 4.51]]}, {"site": "H1", "mean": -0.19, "tensor": [[-0.17, -0.05, -0.03], [-0.04, -0.21, -0.04], [0.02, -0.04, -0.2]]}, {"site": "H2", "mean": -0.19, "tensor": [[-0.17, 0, 0], [0.03, -0.19, -0.08], [0, -0.03, -0.21]]}, {"site": "P", "mean": 2.37, "tensor": [[2.33, -0.16, 0.5], [-0.44, 1.88, -0.19], [0.72, 0.23, 2.9]]}, {"site": "O1", "mean": -1.45, "tensor": [[-1.17, 0.17, 0.08], [0.23, -1.19, -0.29], [0.16, -0.5, -1.99]]}, {"site": "O2", "mean": -1.64, "tensor": [[-1.73, 0.38, -0.66], [0.37, -1.41, 0.56], [-0.77, 0.43, -1.78]]}], "infrared_active_frequencies_cm-1": [66, 70, 111, 111, 126, 139, 156, 195, 231, 246, 276, 289, 411, 434, 462, 480, 798, 798, 921, 924, 978, 994, 1074, 1074, 1136, 1138, 1180, 1192, 2470, 2474, 2489, 2489], "permittivity_that_each_adds": [0.19, 0.0, 0.03, 0.08, 0.01, 0.05, 0.26, 0.48, 0.0, 0.1, 0.21, 0.08, 0.21, 0.01, 0.05, 0.02, 0.07, 0.0, 0.0, 0.01, 0.06, 0.1, 0.0, 0.01, 0.01, 0.0, 0.1, 0.01, 0.0, 0.0, 0.0, 0.0], "other_optical_frequencies_cm-1": [58, 100, 113, 135, 157, 173, 199, 205, 232, 236, 372, 420, 439, 474, 794, 809, 922, 928, 971, 1040, 1068, 1070, 1134, 1138, 1174, 1231, 2469, 2470, 2486, 2491], "highest_polar_longitudinal_frequency_cm-1": 2492}, "ground_state": {"method": "r²SCAN+rVV10", "program": "dft", "energy_above_hull_meV_per_atom": 63, "magnetic_order": "none"}, "notes_on_the_results": {"notes": ["Of the 2.16 that the ions add to the mean permittivity, 0.48 comes from the vibration at 195 cm⁻¹ (kinetic energy 65% O and 23% Sn), 0.26 from that at 156 cm⁻¹ (50% O, 32% P and 16% H) and 0.21 from that at 276 cm⁻¹ (60% Ca, 23% O and 12% P). The lowest vibration that adds 0.1 or more is at 66 cm⁻¹ (42% O, 22% Sn, 19% P and 14% Ca), and adds 0.19. The polar vibrations' mean frequency, weighted by what each adds and taken over inverse squares, is 157 cm⁻¹.", "The lowest optical vibration's kinetic energy is 72% O and 26% P, and the highest one's 96% H.", "The structure's symmetry forbids piezoelectricity."], "on_the_method": {"known_error": "In our tests against measurements, in r²SCAN, electronic permittivities of main-group and closed-shell compounds were typically 4% too high (65 crystals), and static ones under 20 were 4% off (85, mostly measured at room temperature), but no tested crystal was molecular or hydrogen-bonded."}}, "run_times": {"this_property": ["r²SCAN+rVV10 finite-difference Γ-point phonons with their ground state (32 atoms, 3×3×3 k-mesh): 2.0 min on 16 vCPUs (AMD EPYC).", "r²SCAN DFPT permittivity and Born charges with their ground state (32 atoms, 3×3×3 k-mesh, further k-points of its own for the field's response): 16 s on 16 vCPUs (AMD EPYC).", "Together these used 37 vCPU-minutes."]}}